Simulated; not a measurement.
{"material": "amorphous Al₀.₉Si₀.₁O₁.₅₅ on SiGe", "family": "amorphous insulators on silicon, germanium and other cubic channels", "design": {"channel": "SiGe", "host": "Al", "guest": "Si", "share": 0.1, "nitrogen": 0}, "what": "one cell of amorphous Al₀.₉Si₀.₁O₁.₅₅", "formula": "Al44O76Si5", "method": "Quenched from the melt with the learned potential PET-MAD, which also gave the vibrations, and relaxed with its cell in r²SCAN (our DFT code). The gap with vibrations is from one snapshot, so its difference from the gap at rest is noisy. A gap is at Γ. It passes over one filled level for every 20 anions, and up to as many empty ones that are spread over fewer than ten atoms. Our DFT code is version 0.2.0, and VASP is version 6.6.1, in our patched build r10. PET-MAD gives forces in two ways, as the gradient of its energy and by a quicker direct prediction, which needn't agree with it. This cell was quenched with the gradient, and the glasses in the method's own check against measurements with the direct forces. The optical permittivity is from r²SCAN in VASP.", "check_against_measurements": {"summary": "This method failed its check, against internal photoemission from one group on 12 channels and photoemission from seven groups on silicon. Between channels, a change in the insulator's conduction edge over the channel's valence edge was 0.68 eV off (root mean square), where 0.5 was allowed and predicting no change gives 0.70. A change of insulator was 0.69 eV off for electrons, against 0.64, and 0.87 for holes, against 0.92. Without silica, both were about twice as far off as predicting no change. Against internal photoemission, the conduction edges of insulators other than silica lay 0.5 eV too low on silicon, on average, and 0.5 eV too high on germanium. Barriers for holes were 0.7 eV too high on average, and Al₂O₃'s and HfO₂'s on silicon 0.9 to 2.3 eV too high. Nine of the alloy channels weren't compared, SiGe among them. The channel's gap, which the barrier for electrons subtracts, is unchecked, as are the density, the permittivity and the bonds.", "properties": {}}, "caveats": ["By our own rule, a cell is partly crystallised if its cations' strongest Bragg peak is over half a perfect crystal's. Glassy ones have 0.15 to 0.4 of it, and some lie between.", "The hybrid's gaps of these glasses can miss those of real films by about 2 eV either way. Silica's is 9.9 eV against a measured 8.9 (Afanas'ev and Stesmans, 2000)."], "quench_ps": 13.8, "partly_crystallised": false, "density_g_cm3": 2.898, "optical_permittivity_zz": 2.61, "gap_ev": {"r2scan": 4.602, "hse06": 5.685, "dielectric_dependent_pbe0": 7.782, "dielectric_dependent_pbe0_with_vibrations": 7.485}, "cations": {"Al": {"anions_around": 4.591, "median_bond_angstrom": 1.813}, "Si": {"anions_around": 4.2, "median_bond_angstrom": 1.638}}, "largest_force_left_ev_angstrom": 0.029, "structure_from_learned_potential": {"lattice_angstrom": [[11.331, 0.0, 0.0], [0.0, 11.331, 0.0], [0.0, 0.0, 11.331]], "sites_fractional": [["O", 0.4218, 0.7494, 0.8727], ["O", 0.1775, 0.4491, 0.9282], ["O", 0.3254, 0.5546, 0.7708], ["O", 0.5149, 0.4206, 0.1926], ["O", 0.6789, 0.0971, 0.4512], ["O", 0.2355, 0.6669, 0.5999], ["O", 0.6896, 0.3231, 0.8239], ["Al", 0.5638, 0.3488, 0.9075], ["O", 0.3184, 0.7847, 0.1701], ["O", 0.415, 0.5712, 0.5342], ["O", 0.9974, 0.3055, 0.4966], ["O", 0.373, 0.3377, 0.6235], ["O", 0.1651, 0.5449, 0.1624], ["O", 0.3663, 0.1219, 0.7314], ["Al", 0.9485, 0.9094, 0.3674], ["O", 0.0895, 0.9575, 0.0124], ["Al", 0.3052, 0.126, 0.2564], ["Al", 0.8331, 0.2637, 0.8412], ["Si", 0.8264, 0.73, 0.861], ["Al", 0.3217, 0.6694, 0.4491], ["O", 0.7638, 0.7572, 0.1587], ["Al", 0.7608, 0.9717, 0.4992], ["Al", 0.1699, 0.5946, 0.0073], ["Al", 0.4109, 0.9786, 0.7048], ["Al", 0.5577, 0.1062, 0.0904], ["Si", 0.6338, 0.8238, 0.7056], ["Al", 0.8987, 0.2381, 0.1462], ["O", 0.9624, 0.7768, 0.4479], ["O", 0.1096, 0.2109, 0.9477], ["Al", 0.4866, 0.2892, 0.2842], ["Al", 0.8397, 0.4844, 0.9951], ["Al", 0.9392, 0.7233, 0.1355], ["O", 0.9219, 0.3818, 0.899], ["O", 0.8629, 0.433, 0.3191], ["Al", 0.5667, 0.5738, 0.5673], ["Si", 0.4302, 0.2464, 0.7155], ["Al", 0.3267, 0.3056, 0.4724], ["O", 0.5625, 0.8856, 0.2427], ["O", 0.6923, 0.0579, 0.1731], ["O", 0.8619, 0.192, 0.2989], ["Al", 0.6532, 0.3684, 0.1375], ["O", 0.5849, 0.258, 0.0324], ["Al", 0.7074, 0.9008, 0.2193], ["O", 0.6295, 0.465, 0.648], ["Si", 0.9212, 0.6446, 0.4131], ["O", 0.847, 0.2589, 0.6826], ["Al", 0.42, 0.8476, 0.2609], ["O", 0.5588, 0.6508, 0.234], ["O", 0.2348, 0.9779, 0.5282], ["O", 0.2646, 0.3154, 0.1585], ["Al", 0.2493, 0.4393, 0.2522], ["Al", 0.7022, 0.3322, 0.6533], ["O", 0.7026, 0.9114, 0.6219], ["Al", 0.213, 0.6904, 0.226], ["Al", 0.1445, 0.2416, 0.0996], ["O", 0.3497, 0.9865, 0.3137], ["O", 0.5779, 0.7237, 0.024], ["O", 0.1813, 0.7211, 0.3838], ["O", 0.3272, 0.5775, 0.011], ["Al", 0.4835, 0.532, 0.2977], ["O", 0.4059, 0.7966, 0.4189], ["O", 0.7033, 0.5295, 0.0964], ["Al", 0.9999, 0.2379, 0.6406], ["Al", 0.7367, 0.4767, 0.4125], ["O", 0.4223, 0.3153, 0.8421], ["O", 0.9458, 0.5585, 0.0803], ["O", 0.9167, 0.7811, 0.9669], ["O", 0.7904, 0.6155, 0.4519], ["Al", 0.0565, 0.0013, 0.1679], ["Al", 0.0738, 0.3472, 0.8725], ["O", 0.0219, 0.3314, 0.1478], ["O", 0.5316, 0.9861, 0.9992], ["O", 0.3335, 0.5876, 0.3056], ["O", 0.9606, 0.6335, 0.2761], ["O", 0.906, 0.9754, 0.5431], ["Al", 0.0141, 0.0758, 0.9336], ["O", 0.0859, 0.329, 0.7239], ["O", 0.1642, 0.7115, 0.8776], ["Al", 0.0798, 0.437, 0.4757], ["O", 0.9683, 0.8706, 0.2108], ["Al", 0.8747, 0.3034, 0.4048], ["O", 0.2884, 0.8866, 0.7331], ["O", 0.24, 0.1903, 0.3986], ["Al", 0.5468, 0.132, 0.5239], ["O", 0.5879, 0.7102, 0.6393], ["O", 0.5059, 0.4906, 0.9307], ["O", 0.0412, 0.9722, 0.7902], ["Al", 0.141, 0.0849, 0.4597], ["O", 0.5882, 0.5133, 0.4147], ["Al", 0.1584, 0.9668, 0.6726], ["O", 0.8002, 0.5956, 0.8892], ["O", 0.9595, 0.1061, 0.0992], ["Al", 0.2888, 0.7234, 0.7781], ["O", 0.1816, 0.1026, 0.1675], ["O", 0.0176, 0.5789, 0.5046], ["Al", 0.3062, 0.5076, 0.6254], ["O", 0.5659, 0.2166, 0.657], ["O", 0.7969, 0.337, 0.0813], ["O", 0.1081, 0.4347, 0.3279], ["O", 0.4484, 0.1608, 0.1971], ["O", 0.2203, 0.4261, 0.5253], ["O", 0.4655, 0.2201, 0.4323], ["O", 0.469, 0.0, 0.5567], ["O", 0.0881, 0.1115, 0.6055], ["Al", 0.7153, 0.1407, 0.3023], ["Al", 0.9468, 0.8966, 0.6764], ["O", 0.5325, 0.9109, 0.7679], ["Al", 0.0056, 0.4827, 0.2119], ["Al", 0.3638, 0.9398, 0.4586], ["O", 0.6463, 0.2751, 0.2717], ["Al", 0.0758, 0.8166, 0.9561], ["O", 0.7899, 0.9262, 0.3516], ["O", 0.1007, 0.7277, 0.0894], ["O", 0.6917, 0.8007, 0.8423], ["Al", 0.3394, 0.461, 0.8979], ["O", 0.0813, 0.8387, 0.6232], ["O", 0.8815, 0.7722, 0.7375], ["Si", 0.6543, 0.662, 0.1326], ["Al", 0.4617, 0.6349, 0.97], ["Al", 0.1044, 0.7238, 0.5238], ["O", 0.056, 0.02, 0.3463], ["O", 0.3708, 0.3849, 0.3456], ["Al", 0.5399, 0.8543, 0.9227], ["O", 0.7517, 0.341, 0.4933], ["O", 0.881, 0.1282, 0.8805]]}, "structure_after_r2scan": {"lattice_angstrom": [[11.637, 0.18, 0.148], [0.18, 10.904, -0.037], [0.148, -0.037, 11.491]], "sites_fractional": [["O", 0.4157, 0.7825, 0.8998], ["O", 0.1788, 0.4521, 0.9194], ["O", 0.3182, 0.5722, 0.7575], ["O", 0.5227, 0.4238, 0.2077], ["O", 0.677, 0.091, 0.4564], ["O", 0.2108, 0.6313, 0.5464], ["O", 0.6863, 0.3397, 0.8287], ["Al", 0.5608, 0.3718, 0.9221], ["O", 0.362, 0.7557, 0.1478], ["O", 0.4058, 0.571, 0.5317], ["O", 0.9965, 0.2979, 0.5011], ["O", 0.3833, 0.345, 0.6247], ["O", 0.1898, 0.5353, 0.1501], ["O", 0.3706, 0.1285, 0.7355], ["Al", 0.9445, 0.9055, 0.3623], ["O", 0.0706, 0.9601, 0.0001], ["Al", 0.3117, 0.1253, 0.2464], ["Al", 0.8305, 0.2706, 0.846], ["Si", 0.8196, 0.7303, 0.8568], ["Al", 0.3141, 0.6639, 0.4337], ["O", 0.7655, 0.7617, 0.1496], ["Al", 0.7557, 0.9574, 0.494], ["Al", 0.1422, 0.6055, 0.9975], ["Al", 0.4, 0.9746, 0.7046], ["Al", 0.5726, 0.1175, 0.0978], ["Si", 0.6231, 0.8287, 0.7076], ["Al", 0.9058, 0.2505, 0.1725], ["O", 0.9576, 0.7565, 0.4146], ["O", 0.1065, 0.2153, 0.9621], ["Al", 0.4959, 0.2853, 0.2992], ["Al", 0.8509, 0.4892, 0.0051], ["Al", 0.9536, 0.7293, 0.1308], ["O", 0.9234, 0.3823, 0.9046], ["O", 0.854, 0.4561, 0.3727], ["Al", 0.5465, 0.5836, 0.5709], ["Si", 0.4363, 0.2538, 0.72], ["Al", 0.3283, 0.2898, 0.4786], ["O", 0.576, 0.9013, 0.248], ["O", 0.7079, 0.0678, 0.1698], ["O", 0.8629, 0.2004, 0.3145], ["Al", 0.6616, 0.3732, 0.151], ["O", 0.5983, 0.2742, 0.0391], ["Al", 0.717, 0.908, 0.2113], ["O", 0.6513, 0.4819, 0.6276], ["Si", 0.9017, 0.6129, 0.3989], ["O", 0.8473, 0.2551, 0.6916], ["Al", 0.4479, 0.8311, 0.2545], ["O", 0.5596, 0.6681, 0.2324], ["O", 0.2401, 0.9586, 0.5196], ["O", 0.2673, 0.2917, 0.1717], ["Al", 0.2667, 0.4314, 0.255], ["Al", 0.7, 0.328, 0.6631], ["O", 0.6937, 0.9066, 0.6177], ["Al", 0.2284, 0.6921, 0.2045], ["Al", 0.1465, 0.232, 0.1097], ["O", 0.3573, 0.9737, 0.2997], ["O", 0.5766, 0.7347, 0.0265], ["O", 0.1869, 0.7305, 0.3522], ["O", 0.2951, 0.6228, 0.9716], ["Al", 0.4969, 0.5444, 0.3038], ["O", 0.4129, 0.7833, 0.4066], ["O", 0.7069, 0.5341, 0.1003], ["Al", 0.9988, 0.2248, 0.6424], ["Al", 0.7238, 0.4876, 0.474], ["O", 0.4339, 0.3343, 0.841], ["O", 0.9817, 0.565, 0.0544], ["O", 0.9078, 0.7905, 0.9536], ["O", 0.7797, 0.6388, 0.467], ["Al", 0.0623, 0.9893, 0.1666], ["Al", 0.0752, 0.3474, 0.8752], ["O", 0.0304, 0.3362, 0.161], ["O", 0.5482, 0.0016, 0.0016], ["O", 0.3441, 0.5797, 0.297], ["O", 0.9468, 0.6125, 0.2561], ["O", 0.8978, 0.9554, 0.5306], ["Al", 0.9992, 0.0997, 0.967], ["O", 0.0799, 0.3053, 0.7337], ["O", 0.1366, 0.7225, 0.8717], ["Al", 0.0863, 0.4246, 0.4717], ["O", 0.9581, 0.8757, 0.203], ["Al", 0.8684, 0.3076, 0.4268], ["O", 0.2802, 0.8784, 0.7333], ["O", 0.2458, 0.174, 0.398], ["Al", 0.5496, 0.1225, 0.5341], ["O", 0.5623, 0.7165, 0.6509], ["O", 0.478, 0.5105, 0.9612], ["O", 0.0318, 0.9367, 0.767], ["Al", 0.1447, 0.069, 0.4529], ["O", 0.587, 0.5274, 0.4226], ["Al", 0.1531, 0.9384, 0.6542], ["O", 0.7972, 0.5957, 0.9007], ["O", 0.9694, 0.1161, 0.1208], ["Al", 0.2882, 0.7306, 0.8277], ["O", 0.1888, 0.0824, 0.1636], ["O", 0.0068, 0.5639, 0.4893], ["Al", 0.2927, 0.5085, 0.6158], ["O", 0.5702, 0.2171, 0.6637], ["O", 0.8102, 0.3477, 0.1026], ["O", 0.1264, 0.4415, 0.3275], ["O", 0.4593, 0.1623, 0.2023], ["O", 0.2134, 0.3934, 0.538], ["O", 0.4692, 0.2095, 0.4422], ["O", 0.4622, 0.9916, 0.5576], ["O", 0.0825, 0.0902, 0.5968], ["Al", 0.7246, 0.1337, 0.3114], ["Al", 0.9445, 0.8678, 0.6526], ["O", 0.5269, 0.9236, 0.7712], ["Al", 0.0454, 0.4929, 0.2002], ["Al", 0.3709, 0.9357, 0.4468], ["O", 0.6507, 0.2715, 0.2802], ["Al", 0.0419, 0.8484, 0.8969], ["O", 0.7913, 0.9384, 0.3426], ["O", 0.1125, 0.7357, 0.1058], ["O", 0.6874, 0.8038, 0.837], ["Al", 0.3357, 0.4837, 0.8894], ["O", 0.0766, 0.8183, 0.5899], ["O", 0.8746, 0.7552, 0.7298], ["Si", 0.6555, 0.6728, 0.1279], ["Al", 0.4303, 0.6741, 0.017], ["Al", 0.0923, 0.7063, 0.4806], ["O", 0.0593, 0.0073, 0.3432], ["O", 0.3695, 0.3706, 0.3529], ["Al", 0.5445, 0.8675, 0.9248], ["O", 0.7425, 0.3231, 0.5089], ["O", 0.8756, 0.1316, 0.8976]]}, "run_times": ["r²SCAN and HSE06 on the channel's crystal in our DFT code (8 atoms): 40 s on 16 vCPUs (AMD EPYC).", "melt and quench of the insulator on the channel with PET-MAD, 10 runs (247 atoms): 710 to 1,237 s each on 16 vCPUs (AMD EPYC, Intel Xeon).", "r²SCAN relaxation of the stack in our DFT code, 10 runs (247 atoms): 106 to 240 s each on 16 vCPUs (AMD EPYC).", "melt, quench and vibrations of the glass with PET-MAD, on its energy's gradient, 6 runs (125 atoms): 4,463 to 4,611 s each on 4 vCPUs (AMD EPYC).", "r²SCAN relaxation of the glass in our DFT code, 6 runs (125 atoms): 143 to 1,448 s each on 16 vCPUs (AMD EPYC, Intel Xeon).", "levels of the glass in our DFT code, once with HSE06 and twice with dielectric-dependent PBE0, 6 runs (125 atoms): 157 to 767 s each on 16 vCPUs (AMD EPYC, Intel Xeon)."]}